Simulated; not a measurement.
{"molecule": "Ir(dmae)2", "what": "How bis(2-dimethylaminoethoxo)iridium ionises, takes up an electron and breaks into ions, in the gas", "formula": "C8H20IrN2O2", "ligands": {"dmae": "2-dimethylaminoethoxo"}, "about": "Each species is calculated as one molecule in vacuum, in its lowest form found. Molecules are chosen to fill series, and some have never been made.", "series": ["The ions of M(dmae)2, in the gas", "The ions of IrX2, in the gas", "Ions by the loss of dmae from M(dmae)2, in the gas", "Ions by the loss of X from IrX2, in the gas"], "method": {"program": "PySCF 2.15.1, with density fitting. Our own code converges most of its orbitals, by direct minimisation, moves the atoms, and does some of its sums in a faster order.", "structures": "Relaxed in ωB97X-D3(BJ) and def2-TZVP (def2-SVP on C and H past 12 atoms), with core potentials beyond Kr, and with diffuse s and p functions for an anion. Differences of its forces gave the harmonic vibrations. Hirshfeld's charges and spins rest on spherical, spin-restricted Hartree–Fock atoms in their ground configurations, with fractional fillings.", "search": "A neutral's shapes, conformers and spins were searched with the learned potential OrbMol-v2, and then with DFT. Each ion was relaxed in its likely spins, first in def2-SVP, from the neutral's structure, from forms that the potential proposed and, with up to 8 atoms, from stretched and bent ones. It's the lowest form that any start reached, even if its bonds changed. Other isomers weren't searched for, and may lie lower. dmae⁺ was also given a start with a hydrogen moved on to its N. For dmae⁺, a low form with other bonds that the search had passed over was then tried in ωB97M-V. Whatever its spin, such a further form is given only if, with the shared terms, it's over 0.05 eV below the first in ωB97M-V, and below it in another functional too.", "energies": "Differences of single points on those structures, with all electrons and scalar relativity (X2C), in x2c-TZVPPall with diffuse s, p and d functions (on H, x2c-TZVPall with a diffuse s). Each electronic state is the lowest found in ωB97X-D3(BJ), and the other methods start from it. Open shells are unrestricted, and so is a singlet where that was found to lower it. The main method is ωB97M-V, whose VV10 term is added after convergence, and B2GP-PLYP is a double hybrid. Each species has the spin that is lowest in ωB97M-V, unless all three other functionals put another lower. PBE0, and r²SCAN more so, tend to spread a hole or an extra electron too widely, which makes such ions too stable. An anion counts only if it holds its electron, in ωB97M-V and at its own structure, since the energy of one that doesn't depends on the basis.", "shared_terms": "Every method's value includes the same spin–orbit shift, from two-component X2C with Boettger's screening, in a split-valence basis, with 30% exact and 70% non-collinear Slater exchange, whose spin part is scaled where a transition metal's spin would otherwise change. In tests that scaling itself lowered a state by up to 0.14 eV (2% of an ionisation energy), and which states had it isn't recorded. The shift can also miss much of a degenerate level's lowering, which matters most in small radicals of heavy metals. Adiabatic values and thresholds are for 0 K, with the same unscaled zero-point energies. Vertical ones have none. An affinity is positive where the anion lies below the neutral.", "neutrals_whose_search_was_refined_in_PBE0-D3(BJ)_in_dft": ["Ir(dmae)2", "dmae"]}, "checks_against_measurements": ["On 24 measured vertical ionisation energies of transition metals' compounds (d⁰ and d¹⁰ halides and oxides, metallocenes and two carbonyls), ωB97M-V is off by a mean of 0.22 eV (2.3%), which passes the limit of 5% that was set beforehand, as do its trends. It had no case like this one, so this counts as unchecked.", "On 23 measured adiabatic ionisation energies of transition metals' compounds (small oxides, carbonyls, Cp compounds and three monofluorides), ωB97M-V is off by a mean of 0.22 eV (2.9%), which passes the limit of 5% that was set beforehand, as do its trends. It had no case like this one, so this counts as unchecked.", "On 36 measured adiabatic electron affinities of transition metals' compounds (mostly oxides and carbonyls, with only two halides), ωB97M-V is off by a mean of 0.20 eV (9.8%), which passes the limit of 12% that was set beforehand, as do its trends. It had no case like this one, so this counts as unchecked.", "On 14 measured vertical detachment energies (two thirds of them of metal halides' closed-shell anions), ωB97M-V is off by a mean of 0.13 eV (2.7%), but that is too few to judge. It gave no value for 1 more. Its mean signed error is -2.0%, and its largest is 0.22 eV. Its differences between related molecules are 17% off, and 5 of the 5 that are clearly not zero have the right sign. The other methods' mean errors are PBE0-D3(BJ) 11.1% on 14, r²SCAN-D4 15.0% on 14, B2GP-PLYP-D3(BJ) 5.4% on 14, CCSD(T) 1.2% on 14.", "On 16 measured thresholds of dissociative ionisation (of halomethanes, three hydrides and three carbonyls), ωB97M-V is off by a mean of 0.25 eV (2.1%), which passes the limit of 3% that was set beforehand, as do its trends. It had no case like this one, so this counts as unchecked.", "Vertical affinities and the other thresholds have no check of their own."], "check_of_the_search": "120 of these molecules, of up to 25 atoms, were drawn at random and calculated again from other starts, with twice the search. Of 63 main-group ones, 59 kept their ionisation energies and adiabatic affinity within 0.05 eV (about 0.5% of an ionisation energy), and in 1 a value changed by over 0.2 eV or only one search found the ion. Of 57 with a transition metal, 54 kept their ionisation energies and adiabatic affinity within 0.05 eV (about 0.5% of an ionisation energy), and in none a value changed by over 0.2 eV or only one search found the ion.", "check_in_a_second_code": "Psi4 1.11 repeated ωB97M-V's single points for 56 small molecules drawn at random, from its own first guess and with no search for the electronic state. Of 99 adiabatic ionisation energies and affinities, 88 agree within 0.02 eV (about 0.2% of an ionisation energy, or 1% of an affinity), and 9 differ by over 0.1 eV. In 8 of those Psi4's total energies are the higher, as they would be if it stopped in a higher state. The median difference is 0.3 meV. ", "doubts": ["Some of these results are doubtful; see the notes after them."], "ionisation": {"vertical_ionisation_energy": {"eV": {"ωB97M-V": 6.07, "PBE0-D3(BJ)": 5.9, "r²SCAN-D4": 5.71, "B2GP-PLYP-D3(BJ)": 6.03}, "agreement": "They agree on its sign, and span 0.36 eV (6% of ωB97M-V's).", "of_which_eV": {"spin–orbit": -0.23}}, "adiabatic_ionisation_energy": {"eV": {"ωB97M-V": 5.77, "PBE0-D3(BJ)": 5.64, "r²SCAN-D4": 5.53, "B2GP-PLYP-D3(BJ)": 5.57}, "agreement": "They agree on its sign, and span 0.24 eV (4% of ωB97M-V's).", "of_which_eV": {"zero-point": 0.07, "spin–orbit": -0.13}}, "the_ion's_relaxation_from_the_neutral's_structure_in_ωB97M-V_eV": -0.47, "the_orbital_that_is_emptied_in_ωB97M-V": {"percent_on": {"Ir 5d": 68, "O 2p": 27}, "rms_radius_Å": 1.5, "note": "One of the two states is a broken-symmetry singlet, which can make this orbital too local.", "without_that_electron_it_is_a": "singlet"}}, "attachment": {"adiabatic_electron_affinity": {"eV": {"ωB97M-V": -0.13, "PBE0-D3(BJ)": -0.16, "r²SCAN-D4": -0.13, "B2GP-PLYP-D3(BJ)": -0.01}, "agreement": "They leave its sign open, as one is within 0.05 eV of zero, and span 0.15 eV (115% of ωB97M-V's).", "of_which_eV": {"zero-point": 0.13, "spin–orbit": -0.06}}, "anion's_vertical_detachment_energy": {"eV": {"ωB97M-V": 0.11, "PBE0-D3(BJ)": 0.12, "r²SCAN-D4": 0.12, "B2GP-PLYP-D3(BJ)": 0.3}, "agreement": "They agree on its sign, and span 0.19 eV (173% of ωB97M-V's).", "of_which_eV": {"spin–orbit": -0.12}}, "the_extra_electron's_orbital_in_the_relaxed_anion_in_ωB97M-V": {"percent_on": {"Ir 5d": 84, "O 2p": 13}, "rms_radius_Å": 1.4, "without_that_electron_it_is_a": "doublet"}, "notes": ["At the neutral's structure, Ir(dmae)2⁻ isn't bound in these calculations, so no vertical affinity is given.", "In ωB97M-V the anion lies above the neutral and a free electron, so it's at best metastable."]}, "breaking": {"a_threshold_is": "The least energy that an electron has to bring, for two parts at rest in their lowest forms. An ion can appear later than that, since no barrier or rate of breaking is calculated, and attachment happens only at the molecule's resonances, which aren't calculated either. A negative threshold means that the step gives out energy. To break a bond into neutrals or an ion pair, an electron usually has to excite the molecule first, which can take several eV more than the energy given. Only the breaks that are listed were calculated, and another, such as one within a ligand or the loss of H2 or HX, may need less.", "breaks": [{"parts": [{"species": "Ir(dmae)", "name": "(2-dimethylaminoethoxo)iridium", "spins": {"Ir(dmae)": "singlet", "Ir(dmae)⁺": "doublet", "Ir(dmae)⁻": "quartet"}, "in_ωB97M-V_eV": {"adiabatic ionisation energy": 6.08, "adiabatic electron affinity": 0.58}}, {"species": "dmae", "name": "2-dimethylaminoethoxyl radical", "spins": {"dmae": "doublet", "dmae⁺": "singlet", "dmae⁻": "singlet"}, "in_ωB97M-V_eV": {"adiabatic ionisation energy, to dmae⁺ (rearranged)": 4.69, "adiabatic electron affinity": 1.74}, "notes": ["dmae⁺ has 1 stretched or broken C–H bond (2.31 Å) and 1 new N–H contact at a bonding distance (1.03 Å).", "In the search's def2-SVP, the lowest form with the neutral's bonds is a triplet 3.1 eV higher, which may not be a minimum."]}], "thresholds": [{"bond dissociation energy at 0 K": "Ir(dmae)2 → Ir(dmae) + dmae", "eV": {"ωB97M-V": 5.82, "PBE0-D3(BJ)": 5.59, "r²SCAN-D4": 5.58, "B2GP-PLYP-D3(BJ)": 5.93}, "agreement": "They agree on its sign, and span 0.35 eV (6% of ωB97M-V's).", "of_which_eV": {"zero-point": -0.17, "spin–orbit": -0.11}}, {"dissociative ionisation": "e⁻ + Ir(dmae)2 → Ir(dmae)⁺ + dmae + 2 e⁻", "eV": {"ωB97M-V": 11.89, "PBE0-D3(BJ)": 11.59, "r²SCAN-D4": 11.53, "B2GP-PLYP-D3(BJ)": 12.05}, "agreement": "They agree on its sign, and span 0.52 eV (4% of ωB97M-V's).", "of_which_eV": {"zero-point": -0.15, "spin–orbit": -0.1}, "dissociation_energy_of_Ir(dmae)2⁺_into_these_in_ωB97M-V_eV": 6.12}, {"dissociative ionisation": "e⁻ + Ir(dmae)2 → Ir(dmae) + dmae⁺ (rearranged) + 2 e⁻", "eV": {"ωB97M-V": 10.5, "PBE0-D3(BJ)": 10.49, "r²SCAN-D4": 10.65, "B2GP-PLYP-D3(BJ)": 10.48}, "agreement": "They agree on its sign, and span 0.17 eV (2% of ωB97M-V's).", "of_which_eV": {"zero-point": -0.04, "spin–orbit": -0.11}, "dissociation_energy_of_Ir(dmae)2⁺_into_these_in_ωB97M-V_eV": 4.73}, {"dissociative attachment": "e⁻ + Ir(dmae)2 → Ir(dmae)⁻ + dmae", "eV": {"ωB97M-V": 5.24, "PBE0-D3(BJ)": 4.98, "r²SCAN-D4": 4.83, "B2GP-PLYP-D3(BJ)": 5.45}, "agreement": "They agree on its sign, and span 0.62 eV (12% of ωB97M-V's).", "of_which_eV": {"zero-point": -0.26, "spin–orbit": -0.07}, "dissociation_energy_of_Ir(dmae)2⁻_into_these_in_ωB97M-V_eV": 5.1}, {"dissociative attachment": "e⁻ + Ir(dmae)2 → Ir(dmae) + dmae⁻", "eV": {"ωB97M-V": 4.08, "PBE0-D3(BJ)": 4.03, "r²SCAN-D4": 4.08, "B2GP-PLYP-D3(BJ)": 4.11}, "agreement": "They agree on its sign, and span 0.08 eV (2% of ωB97M-V's).", "of_which_eV": {"zero-point": -0.22, "spin–orbit": -0.11}, "dissociation_energy_of_Ir(dmae)2⁻_into_these_in_ωB97M-V_eV": 3.95}, {"ion pair": "e⁻ + Ir(dmae)2 → Ir(dmae)⁻ + dmae⁺ (rearranged) + e⁻", "eV": {"ωB97M-V": 9.93, "PBE0-D3(BJ)": 9.87, "r²SCAN-D4": 9.9, "B2GP-PLYP-D3(BJ)": 10.01}, "agreement": "They agree on its sign, and span 0.14 eV (1% of ωB97M-V's).", "of_which_eV": {"zero-point": -0.13, "spin–orbit": -0.07}}]}], "notes": ["In ωB97M-V the lowest dissociative ionisation here is e⁻ + Ir(dmae)2 → Ir(dmae) + dmae⁺ (rearranged) + 2 e⁻, at 10.50 eV. It's the lowest in the other methods too.", "Of the thresholds given, the lowest whose ion keeps its own bonds is e⁻ + Ir(dmae)2 → Ir(dmae)⁺ + dmae + 2 e⁻, at 11.89 eV.", "In ωB97M-V the lowest dissociative attachment here is e⁻ + Ir(dmae)2 → Ir(dmae) + dmae⁻, at 4.08 eV. It's the lowest in the other methods too."]}, "structures": [{"species": "Ir(dmae)2", "spin": "doublet", "⟨S²⟩_in_ωB97M-V": 0.75, "in_ωB97X-D3(BJ)": {"parts": [{"part": "Ir", "count": 1, "Hirshfeld_charge_e": 0.09, "Hirshfeld_spin": 0.77}, {"part": "dmae", "count": 2, "distances_Å": {"Ir–O": 1.965, "Ir–N": 2.092}, "Hirshfeld_charge_e": -0.04, "Hirshfeld_spin": 0.12}], "angles_degrees": {"N–Ir–N": [180], "N–Ir–O": [85, 95], "O–Ir–O": [178]}, "zero_point_energy_eV": 8.012, "atoms_Å": "Ir 0.000 0.000 0.000; O -1.837 -0.313 -0.621; C -1.956 -0.283 -2.018; C -0.921 0.664 -2.614; N 0.412 0.379 -2.015; C 1.321 1.527 -2.181; C 1.027 -0.813 -2.632; H -1.836 -1.299 -2.449; H -2.965 0.065 -2.316; H -1.180 1.695 -2.332; H -0.868 0.602 -3.718; H 0.867 2.413 -1.721; H 2.260 1.307 -1.658; H 1.514 1.720 -3.253; H 1.967 -1.031 -2.109; H 0.358 -1.675 -2.522; H 1.227 -0.634 -3.705; O 1.852 0.240 0.610; C 2.029 -0.075 1.964; C 0.748 0.205 2.742; N -0.410 -0.385 2.015; C -0.491 -1.842 2.239; C -1.675 0.238 2.445; H 2.846 0.531 2.402; H 2.327 -1.137 2.089; H 0.785 -0.177 3.780; H 0.582 1.291 2.772; H -1.307 -2.245 1.626; H 0.447 -2.318 1.929; H -0.681 -2.059 3.307; H -2.489 -0.166 1.829; H -1.865 0.036 3.515; H -1.617 1.320 2.276"}}, {"species": "Ir(dmae)2⁺", "spin": "singlet", "spins_relaxed": ["singlet", "triplet"], "electronic_energies_of_other_low_spins_over_this_one_eV": {"triplet": {"ωB97M-V": 0.43, "PBE0-D3(BJ)": 0.41, "r²SCAN-D4": 0.45, "B2GP-PLYP-D3(BJ)": 0.6}}, "starts_relaxed": {"by the learned potential": 48, "by DFT": 4}, "in_ωB97X-D3(BJ)": {"parts": [{"part": "Ir", "count": 1, "Hirshfeld_charge_e": 0.33}, {"part": "dmae", "count": 2, "distances_Å": {"Ir–O": 1.852, "Ir–N": 2.094}, "Hirshfeld_charge_e": 0.33}], "angles_degrees": {"N–Ir–N": [177], "N–Ir–O": [85, 94], "O–Ir–O": [161]}, "zero_point_energy_eV": 8.08, "atoms_Å": "Ir 0.000 0.000 0.000; O -0.400 -1.290 -1.266; C -0.754 -0.808 -2.566; C -1.382 0.567 -2.425; N -0.564 1.377 -1.473; C -1.361 2.504 -0.932; C 0.645 1.918 -2.142; H 0.153 -0.799 -3.193; H -1.463 -1.521 -3.015; H -2.384 0.464 -1.984; H -1.477 1.089 -3.392; H -2.246 2.112 -0.415; H -0.743 3.062 -0.217; H -1.676 3.172 -1.749; H 1.258 2.441 -1.397; H 1.233 1.100 -2.575; H 0.352 2.620 -2.940; O 0.938 1.246 0.999; C 1.696 0.728 2.098; C 1.028 -0.539 2.602; N 0.648 -1.385 1.430; C 1.823 -2.128 0.911; C -0.406 -2.355 1.810; H 1.728 1.496 2.885; H 2.730 0.556 1.756; H 1.670 -1.108 3.295; H 0.098 -0.274 3.125; H 1.525 -2.676 0.009; H 2.626 -1.428 0.651; H 2.187 -2.837 1.672; H -0.682 -2.941 0.924; H -0.036 -3.030 2.598; H -1.289 -1.814 2.174"}}, {"species": "Ir(dmae)2⁻", "spin": "singlet", "spins_relaxed": ["singlet", "triplet"], "starts_relaxed": {"by the learned potential": 28, "by DFT": 3}, "in_ωB97X-D3(BJ)": {"parts": [{"part": "Ir", "count": 1, "Hirshfeld_charge_e": -0.12}, {"part": "dmae", "count": 2, "distances_Å": {"Ir–O": 2.095, "Ir–N": 2.092}, "Hirshfeld_charge_e": -0.44}], "angles_degrees": {"N–Ir–N": [179], "N–Ir–O": [84, 96], "O–Ir–O": [179]}, "zero_point_energy_eV": 7.883, "atoms_Å": "Ir 0.000 0.000 0.000; O -1.975 -0.272 -0.643; C -1.943 -0.453 -2.004; C -0.945 0.510 -2.662; N 0.387 0.364 -2.023; C 1.197 1.578 -2.175; C 1.127 -0.777 -2.583; H -1.667 -1.498 -2.302; H -2.939 -0.262 -2.479; H -1.284 1.536 -2.460; H -0.865 0.366 -3.762; H 0.645 2.426 -1.749; H 2.121 1.449 -1.594; H 1.432 1.774 -3.245; H 2.055 -0.899 -2.010; H 0.528 -1.688 -2.470; H 1.357 -0.608 -3.659; O 1.967 0.312 0.650; C 2.080 -0.244 1.900; C 0.834 0.050 2.746; N -0.381 -0.395 2.018; C -0.610 -1.837 2.190; C -1.576 0.333 2.462; H 2.958 0.161 2.464; H 2.230 -1.355 1.875; H 0.875 -0.418 3.754; H 0.755 1.141 2.862; H -1.457 -2.129 1.555; H 0.278 -2.388 1.857; H -0.825 -2.078 3.255; H -2.416 0.039 1.817; H -1.806 0.116 3.528; H -1.404 1.408 2.325"}}], "notes_on_the_results": {"doubts": ["The doublet of Ir(dmae)⁻ lies too close to its quartet to be sure of its spin.", "In ωB97M-V, Ir(dmae)2⁺ at the neutral's structure is a mixture of spins (⟨S²⟩ is 0.33, against 0.00 for a pure singlet), and no energy is corrected for that.", "Ir(dmae)2⁻ holds its electron so weakly that more diffuse functions might bind it markedly more."]}, "run_times": ["ωB97X-D3(BJ) relaxations of a neutral species, with its vibrations, and its single points in four functionals and with spin–orbit coupling, and its ions at that structure, its Hartree–Fock orbitals and its dipole in small fields, in PySCF (33 atoms): 5,704 s on 16 vCPUs (Intel Xeon).", "search over the ions' shapes, conformers and spins, with the learned potential OrbMol-v2, 3 runs (16 to 33 atoms): 45 to 270 s each on 4 vCPUs (AMD EPYC).", "ωB97X-D3(BJ) relaxations of a cation, with its vibrations, and its single points in four functionals and with spin–orbit coupling, in PySCF (33 atoms): 5,625 s on 16 vCPUs (AMD EPYC).", "ωB97X-D3(BJ) relaxations of an anion, with its vibrations, and its single points in four functionals and with spin–orbit coupling, in PySCF (33 atoms): 4,718 s on 16 vCPUs (AMD EPYC).", "search over shapes, conformers and spins, with the learned potential OrbMol-v2 (17 atoms): 51 s on 4 vCPUs (AMD EPYC).", "ωB97X-D3(BJ) relaxations of a neutral species, with its vibrations, and its single points in four functionals and with spin–orbit coupling, and its ions at that structure, its Hartree–Fock orbitals and its dipole in small fields, in PySCF, 2 runs (16 to 17 atoms): 694 to 1,532 s each on 8 vCPUs (AMD EPYC).", "ωB97X-D3(BJ) relaxations of a cation, with its vibrations, and its single points in four functionals and with spin–orbit coupling, in PySCF, 2 runs (16 to 17 atoms): 469 to 1,840 s each on 8 vCPUs (AMD EPYC, Intel Xeon).", "ωB97X-D3(BJ) relaxations of an anion, with its vibrations, and its single points in four functionals and with spin–orbit coupling, in PySCF, 2 runs (16 to 17 atoms): 386 to 4,012 s each on 8 vCPUs (AMD EPYC).", "ωB97X-D3(BJ) relaxations of a cation, with a single point in ωB97M-V, in PySCF (16 atoms): 28 s on 4 vCPUs (AMD EPYC).", "a repeat of two charges' ωB97M-V single points, for the orbital between them, in PySCF (33 atoms): 1,213 s on 16 vCPUs (Intel Xeon)."]}